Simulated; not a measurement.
{"material": "amorphous Al₇₄Na₂₁Si₅ oxide", "family": "silicate glasses and oxynitrides", "design": {"base": "Al", "second": "Si", "second_percent": 5, "third": "Na", "third_percent": 21, "fourth": null, "fourth_percent": 0, "nitrogen": 0}, "nominal_atomic_percent": {"Al": 31.97, "Na": 9.07, "O": 56.8, "Si": 2.16}, "method": "One cell of this glass, which learned potentials quenched from the melt and DFT then relaxed. One cell's values scatter about the glass's. Springs kept the hot anions from pairing. So fast a quench leaves more disorder than a real glass has, and the composition may really crystallise or unmix. VASP then calculated the cells in r²SCAN+rVV10 at one k-point, without spin. A cell counts as relaxed if no force is over 0.15 eV/Å. A learned potential proposes how the ions follow a strain or a field, and directions in which it slides are pinned. That can leave one cell's modulus a fifth too high. The moduli are Voigt's averages, an upper bound. Neighbours are counted within 1.32 times the cation's usual distance to its three nearest anions, and their means are over the cations. The mean bond length averages each kind of bond's median. The formation energy is from the elements' crystals and molecules, whose runs had their own cutoff and k-meshes, with no correction. The electrons' responses are plain r²SCAN's. The spectrum is of independent electrons on a finer mesh, with the empty bands raised by HSE06's shift. Tauc's line is fitted where α is 30,000 to 200,000 per cm, and no gap is given where it ends well below the cells' lowest transitions. The index is at 633 nm, from ε∞ in a finite field, with that spectrum's dispersion.", "check_against_measurements": {"summary": "Against measurements on dense films and bulk glasses of oxides and oxynitrides, this method's mean error, and its root-mean-square error in a change, were: density 1% low and 5% (45 cases); Young's modulus 18% low and 21% (29 cases); index 1% high and 3% (34 cases); dielectric constant κ 3% low and 37% (76 cases); Tauc gap 13% low and 23% (31 cases, and 1 with no value). Over amorphous materials of all sorts, they were 1% high and 2% for 50 bond lengths, and 1% high and 13% for 53 coordination numbers. No formation energy or thermal conductivity was compared.", "properties": {"density": {"bar": "met", "least_change_taken_as_resolved": "12%"}, "Young's modulus": {"bar": "missed, with an error in a change of 21% (23% among films), against a bar of 11% and 64% for predicting no change", "least_change_taken_as_resolved": "26%"}, "refractive index": {"bar": "missed, with an error in a change of 4.1% among films, against a bar of 3.5% and 19% for predicting no change", "least_change_taken_as_resolved": "7%"}, "dielectric constant κ": {"bar": "missed, with an error in a change of 37% (45% among films), against a bar of 15% and 90% for predicting no change", "least_change_taken_as_resolved": "57%"}, "Tauc gap": {"bar": "missed, with an error in a change of 23%, against a bar of 9% and 39% for predicting no change", "least_change_taken_as_resolved": "26%"}, "mean bond length": {"bar": "missed, with an error in a change of 2.7% among films, against a bar of 2% and 22% for predicting no change", "least_change_taken_as_resolved": "4%"}, "mean coordination number": {"bar": "missed, with an error in a change of 13% (15% among films), against a bar of 10% and 69% for predicting no change", "least_change_taken_as_resolved": "17%"}}}, "atoms_in_the_cell": {"Al": 31, "Na": 9, "O": 55, "Si": 2}, "density_g_per_cm3": 2.734, "youngs_modulus_gpa": 94.354, "mean_coordination": 4.333, "mean_bond_length_angstrom": 1.921, "formation_energy_ev_per_atom": -3.022, "static_dielectric_constant": 8.118, "refractive_index": 1.591, "tauc_gap_ev": 5.196, "bulk_modulus_gpa": 64.527, "shear_modulus_gpa": 37.553, "electronic_dielectric_constant": 2.492, "hse06_gap_between_levels_at_gamma_ev": 5.25, "failures": [], "structure_from_the_learned_potential": {"cubic_cell_side_angstrom": 10.644, "positions_angstrom": {"Al": [[0.29, 2.686, 0.329], [1.879, 10.205, 5.146], [2.316, 2.824, 7.576], [8.801, 3.438, 6.313], [6.146, 3.579, 4.26], [9.724, 6.309, 6.705], [0.688, 7.3, 9.28], [4.967, 9.997, 5.703], [3.511, 1.918, 4.685], [2.862, 5.992, 7.263], [3.36, 1.961, 10.258], [10.271, 9.306, 7.4], [7.423, 6.261, 8.531], [3.954, 5.928, 4.166], [0.709, 10.43, 10.19], [3.814, 8.904, 3.184], [3.841, 9.737, 10.529], [9.419, 9.46, 2.007], [7.349, 8.556, 6.633], [7.069, 5.889, 5.306], [8.657, 1.171, 0.574], [9.735, 7.194, 3.77], [0.261, 4.356, 8.245], [2.522, 9.106, 7.89], [9.799, 1.47, 8.127], [2.704, 3.595, 2.069], [7.609, 5.242, 2.397], [8.227, 3.457, 9.444], [0.254, 5.518, 1.289], [1.253, 5.458, 4.296], [4.924, 7.788, 8.183]], "Na": [[4.562, 6.908, 0.878], [5.888, 1.108, 8.592], [5.86, 3.749, 0.38], [1.717, 0.466, 2.297], [5.505, 0.783, 2.143], [8.827, 0.119, 5.013], [6.686, 8.243, 3.233], [9.145, 3.062, 3.306], [1.503, 8.117, 1.883]], "O": [[0.417, 6.308, 2.864], [9.78, 2.13, 1.489], [8.947, 7.83, 1.581], [10.615, 6.545, 5.2], [2.966, 2.169, 3.058], [10.125, 4.486, 6.662], [8.223, 6.107, 3.807], [5.107, 9.796, 3.947], [8.449, 2.634, 7.859], [6.699, 7.595, 5.354], [1.279, 9.578, 6.695], [5.181, 2.286, 4.731], [4.543, 0.688, 10.586], [4.513, 6.183, 7.694], [0.254, 9.855, 1.146], [8.452, 7.026, 9.742], [0.64, 2.425, 7.962], [3.441, 0.369, 5.569], [6.812, 6.36, 1.272], [0.922, 6.669, 0.2], [2.37, 9.95, 9.461], [3.476, 9.316, 1.52], [5.496, 5.197, 4.624], [10.028, 3.761, 9.752], [9.46, 0.12, 7.162], [6.661, 7.809, 8.091], [2.19, 2.673, 5.794], [0.095, 8.975, 9.076], [9.758, 2.227, 5.442], [2.662, 5.949, 5.456], [7.109, 4.754, 9.334], [6.854, 3.717, 2.64], [9.14, 8.127, 6.775], [9.567, 8.952, 3.711], [6.574, 10.133, 6.419], [7.498, 2.192, 10.402], [0.617, 3.781, 4.11], [3.715, 3.346, 0.655], [4.365, 7.26, 3.163], [2.837, 4.986, 3.162], [2.125, 7.394, 8.163], [4.552, 8.353, 9.775], [2.032, 4.557, 7.926], [2.239, 9.082, 3.913], [1.114, 3.982, 1.251], [7.979, 5.8, 6.893], [7.554, 3.923, 5.238], [3.569, 2.183, 8.523], [9.056, 5.329, 1.23], [4.125, 9.021, 7.094], [0.951, 0.901, 4.458], [8.098, 10.543, 1.619], [10.478, 6.144, 8.312], [9.879, 0.872, 9.813], [1.619, 1.501, 0.032]], "Si": [[8.285, 6.748, 0.624], [0.683, 2.424, 4.988]]}}, "structure_relaxed_by_dft": {"cubic_cell_side_angstrom": 10.633, "positions_angstrom": {"Al": [[0.294, 2.686, 0.338], [1.863, 10.186, 5.139], [2.317, 2.813, 7.567], [8.783, 3.422, 6.306], [6.133, 3.572, 4.261], [9.716, 6.296, 6.696], [0.69, 7.294, 9.27], [4.96, 9.992, 5.688], [3.501, 1.91, 4.674], [2.86, 5.983, 7.26], [3.363, 1.957, 10.253], [10.256, 9.293, 7.39], [7.423, 6.268, 8.523], [3.947, 5.929, 4.166], [0.708, 10.417, 10.183], [3.81, 8.897, 3.173], [3.836, 9.724, 10.513], [9.415, 9.454, 2.018], [7.341, 8.557, 6.624], [7.058, 5.884, 5.303], [8.648, 1.165, 0.576], [9.73, 7.189, 3.774], [0.263, 4.347, 8.235], [2.521, 9.097, 7.878], [9.786, 1.466, 8.121], [2.7, 3.6, 2.067], [7.603, 5.241, 2.395], [8.216, 3.459, 9.443], [0.257, 5.518, 1.288], [1.251, 5.459, 4.29], [4.923, 7.78, 8.167]], "Na": [[4.549, 6.89, 0.879], [5.881, 1.131, 8.579], [5.853, 3.744, 0.387], [1.717, 0.459, 2.297], [5.565, 0.728, 2.105], [8.811, 0.116, 5.012], [6.674, 8.225, 3.222], [9.13, 3.062, 3.306], [1.507, 8.103, 1.887]], "O": [[0.413, 6.304, 2.861], [9.774, 2.123, 1.491], [8.948, 7.823, 1.594], [10.611, 6.534, 5.199], [2.944, 2.172, 3.055], [10.105, 4.472, 6.66], [8.218, 6.104, 3.81], [5.103, 9.795, 3.931], [8.442, 2.634, 7.859], [6.677, 7.59, 5.353], [1.273, 9.56, 6.687], [5.172, 2.274, 4.736], [4.545, 0.683, 10.578], [4.517, 6.176, 7.668], [0.258, 9.839, 1.149], [8.453, 7.039, 9.731], [0.64, 2.414, 7.946], [3.427, 0.361, 5.556], [6.806, 6.364, 1.273], [0.932, 6.667, 0.202], [2.365, 9.94, 9.449], [3.467, 9.308, 1.514], [5.487, 5.194, 4.616], [10.022, 3.751, 9.742], [9.446, 0.119, 7.156], [6.658, 7.813, 8.084], [2.191, 2.672, 5.783], [0.094, 8.964, 9.066], [9.739, 2.223, 5.424], [2.657, 5.943, 5.457], [7.11, 4.766, 9.335], [6.846, 3.716, 2.64], [9.127, 8.114, 6.764], [9.566, 8.947, 3.721], [6.567, 10.136, 6.405], [7.491, 2.194, 10.4], [0.606, 3.787, 4.108], [3.707, 3.347, 0.654], [4.358, 7.254, 3.153], [2.828, 4.992, 3.159], [2.125, 7.386, 8.154], [4.537, 8.336, 9.758], [2.035, 4.547, 7.921], [2.236, 9.068, 3.905], [1.114, 3.983, 1.252], [7.968, 5.802, 6.886], [7.539, 3.927, 5.238], [3.57, 2.172, 8.515], [9.051, 5.326, 1.229], [4.122, 9.007, 7.073], [0.945, 0.896, 4.455], [8.085, 10.53, 1.625], [10.472, 6.136, 8.302], [9.864, 0.863, 9.805], [1.618, 1.5, 0.033]], "Si": [[8.284, 6.752, 0.623], [0.68, 2.424, 4.979]]}}, "run_times": ["melt and quench on the learned potential PET-MAD-S 1.6 (with VASP's single points, to correct its pressure), 6 runs (97 to 102 atoms): 4,589 to 6,753 s each on 4 vCPUs (AMD EPYC).", "r²SCAN+rVV10 relaxation in VASP, 6 runs (97 to 102 atoms): 401 to 822 s each on 16 vCPUs (AMD EPYC, Intel Xeon).", "r²SCAN response to a field in VASP, 4 runs (97 to 102 atoms): 652 to 1,059 s each on 16 vCPUs (AMD EPYC, Intel Xeon).", "r²SCAN+rVV10 force constants in VASP, 4 runs (97 to 102 atoms): 741 to 911 s each on 16 vCPUs (Intel Xeon).", "r²SCAN+rVV10 elastic constants in VASP, 6 runs (97 to 102 atoms): 1,279 to 2,469 s each on 16 vCPUs (AMD EPYC, Intel Xeon).", "HSE06 levels in VASP, 4 runs (97 to 102 atoms): 69 to 149 s each on 16 vCPUs (AMD EPYC, Intel Xeon).", "r²SCAN optical spectrum in VASP, 4 runs (97 to 102 atoms): 372 to 538 s each on 16 vCPUs (AMD EPYC, Intel Xeon)."]}